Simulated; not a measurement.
{"formula": "K3In(IO3)6", "space_group": "P-1", "property": "refractive index and optical absorption", "method": {"name": "r²SCAN by independent particles, moved to HSE06's gap, without excitons, local fields, phonons or spin–orbit coupling", "program": "dft", "known_error": "In our tests on 54 crystals with direct gaps over 1.2 eV, it missed the refractive index measured below the gap by 3% on average, while Abbe numbers were about a quarter too high, and absorption near the edge was often only half the measured."}, "notes": ["Local fields, which are strong in a molecule or a molecular ion, would lower the index most along its bonds, and can halve the birefringence. If p, d or f levels of I form a band edge, spin–orbit coupling mixes them, which can brighten a weak or forbidden transition, though not one that parity forbids, and can shrink the spread between polarisations.", "Coordinates of k are in the reciprocal axes of the conventional cell.", "The remaining notes are on the crystal's structure and ground state.", "The gap in r²SCAN is typically 20 to 30% too narrow, by our tests."], "values": {"refractive_index_at_long_wavelengths": 1.91, "electronic_permittivity": 3.65, "refractive_index_at_589_nm": 1.96, "refractive_index_at_589_nm_by_polarisation": {"at 21° from b": 1.85, "at 39° from a": 2.0, "at 9° from c": 2.02}, "birefringence_at_long_wavelengths": 0.151, "birefringence_at_589_nm": 0.17, "abbe_number": 26, "onset_of_direct_absorption_at_1_per_μm_eV": 4.77, "onset_above_band_gap_eV": 0.09, "onset_of_direct_absorption_at_10_per_μm_eV": 5.03, "direct_absorption_at_589_nm_per_μm": 0, "efficiency_of_an_ideal_solar_cell_0.5_μm_thick_by_direct_absorption_percent": 0.0}, "structure": {"cell": {"a": 6.938, "b": 7.066, "c": 10.648, "alpha": 98, "beta": 108.84, "gamma": 102.73}, "sites": [["K", "1a", 0, 0, 0], ["K", "2i", 0.3717, 0.0371, 0.7919], ["In", "1g", 0, 0.5, 0.5], ["I", "2i", 0.1382, 0.5592, 0.8798], ["I", "2i", 0.2171, 0.9673, 0.3977], ["I", "2i", 0.4386, 0.4652, 0.3056], ["O", "2i", 0.0049, 0.8559, 0.2347], ["O", "2i", 0.0555, 0.6159, 0.7097], ["O", "2i", 0.1109, 0.421, 0.0997], ["O", "2i", 0.115, 0.8189, 0.5043], ["O", "2i", 0.298, 0.807, 0.971], ["O", "2i", 0.312, 0.4639, 0.5408], ["O", "2i", 0.3893, 0.1968, 0.2637], ["O", "2i", 0.4133, 0.8473, 0.3765], ["O", "2i", 0.4418, 0.4625, 0.8144]], "relaxed_in": "r²SCAN", "starting_structure": "a measured one from the Crystallography Open Database"}, "ground_state": {"method": "r²SCAN", "program": "dft", "energy_above_hull_meV_per_atom": 0, "magnetic_order": "none"}, "notes_on_the_results": {"notes": ["Every transition is moved up by 0.88 eV, which makes the least direct gap 4.76 eV, as in HSE06. The band gap in HSE06 is 4.68 eV, and without phonons nothing is absorbed between the two.", "The transition across r²SCAN's least direct gap, at a point near k = (0.32, −0.38, 0.43), is weak: its Kane energy 2|p|²/m is 0.49 eV, as a mean over polarisations. The first transition at that point whose mean Kane energy is 1 eV or more lies 0.68 eV higher.", "Some polarisation reaches 1 per μm at 4.76 eV, and at 4.95 eV all of them do, a spread of 0.19 eV. The first polarisation lies at 15° from c and the last at 36° from b, 82° apart.", "Up to 12 eV, the mean ε₂, smoothed, has peaks of 4.9 at 6.0 eV and 4.5 at 7.4 eV.", "The onsets share the error of HSE06's gap. In our tests on crystals other than halides to which it gave 4 to 6 eV, HSE06 missed 14 measured band gaps by 0.4 eV on average, nearly always too narrow, and 28 edges of absorption by as much, either way."]}, "run_times": {"this_property": ["HSE06 single point with band energies (28 atoms, 18 k-points, bands at 9 k-points): 55 s on 16 vCPUs (AMD EPYC).", "r²SCAN single point with independent-particle optics, 2 runs (28 atoms, 40 k-points): 23 s (1 k-point for the optics, 53 empty bands) and 7.6 min (95 empty bands) on 16 vCPUs (AMD EPYC).", "Together these used 2.4 vCPU-hours."]}}